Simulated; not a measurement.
{"formula": "SrSnSiO5", "space_group": "C2/c", "property": "band gap", "method": {"name": "HSE06, without phonons or spin–orbit coupling, but for the values that name the coupling", "program": "dft"}, "notes": ["The change that spin–orbit coupling makes to the gap is from HSE06 made self-consistent with it.", "Coordinates of k are in the reciprocal axes of the conventional cell."], "values": {"band_gap_eV": 5.07, "gap_type": "indirect", "valence_top_at": "zone-boundary point k = (0.5, 0.5, 0)", "conduction_bottom_at": "Γ", "least_direct_gap_eV": 5.27, "least_direct_gap_at": "Γ", "band_gap_with_spin_orbit_eV": 5.07, "least_direct_gap_with_spin_orbit_eV": 5.27}, "structure": {"cell": {"a": 6.823, "b": 9.149, "c": 7.228, "beta": 113.55}, "sites": [["Sr", "4e", 0, 0.3383, 0.25], ["Sn", "4a", 0, 0, 0], ["Si", "4e", 0, 0.686, 0.25], ["O", "4e", 0, 0.079, 0.25], ["O", "8f", 0.1, 0.2109, 0.6223], ["O", "8f", 0.1796, 0.4239, 0.9085]], "relaxed_in": "r²SCAN", "starting_structure": "a calculated one from the Alexandria database"}, "ground_state": {"method": "r²SCAN", "program": "dft", "energy_above_hull_meV_per_atom": 7, "band_gap_eV": 4.0, "band_gap_with_spin_orbit_eV": 4.0, "magnetic_order": "none"}, "notes_on_the_results": {"on_the_method": {"known_error": "In our tests on crystals other than halides to which it gave 4 to 6 eV, HSE06 missed 14 measured band gaps by 0.4 eV on average, nearly always too narrow, and 28 edges of absorption by as much, either way."}}, "run_times": {"this_property": ["HSE06 single point with band energies, 2 runs (16 atoms): 18 s (3×3×3 k-mesh, bands at 1 k-point) and 20 s (30 k-points, bands at 5 k-points) on 16 vCPUs (AMD EPYC).", "HSE06+SOC single point with band energies (16 atoms, 3×3×3 k-mesh, bands at 1 k-point): 2.0 min on 16 vCPUs (AMD EPYC).", "Together these used 42 vCPU-minutes."]}}